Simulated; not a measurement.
{"formula": "NbMn2Ga5", "space_group": "I4/mmm", "property": "electric field gradients and quadrupole couplings", "method": {"name": "r²SCAN", "program": "dft", "known_error": "In our tests on 74 crystals, none a known magnet or with a U, 83 quadrupole couplings lay typically 10% from the measured ones, but small ones can be far off, and in four salts with nearly degenerate d orbitals Fe's Mössbauer splittings were mostly 1.6 to 3 times too large."}, "notes": ["The gradients are for atoms at rest. Vzz is the tensor's principal value of largest size. A coupling is the size of eQVzz/h, for the isotope's tabulated quadrupole moment Q (Stone, IAEA, INDC(NDS)-0833, 2021). A site's number counts its element's sites in the structure's order.", "The gradients are those of the magnetic state, whose order, uneven filling of the orbitals or slight distortion can give a site a gradient or an asymmetry that the structure's symmetry forbids. Where it makes a site's atoms differ, the largest is given. An NQR line leaves out the hyperfine field of that order, which would split it.", "The remaining notes are on the crystal's structure and ground state.", "r²SCAN can give a metal moments that are too large, or that the real one lacks, and can choose the wrong order."], "caution": "Some of these results are doubtful; see the notes after them.", "structure": {"cell": {"a": 3.861, "c": 15.778}, "sites": [["Nb", "2a", 0, 0, 0], ["Mn", "4e", 0, 0, 0.2453], ["Ga", "2b", 0, 0, 0.5], ["Ga", "8g", 0, 0.5, 0.1358]], "relaxed_in": "r²SCAN", "starting_structure": "a calculated one from the Alexandria database"}, "values": {"sites": {"Nb": {"Vzz_1e21_V_per_m2": -2.47, "asymmetry": 0.0, "isotope": "93Nb", "quadrupole_coupling_size_MHz": 19.1, "highest_NQR_line_MHz": 3.19}, "Mn": {"Vzz_1e21_V_per_m2": 5.25, "asymmetry": 0.0, "isotope": "55Mn", "quadrupole_coupling_size_MHz": 41.9, "highest_NQR_line_MHz": 12.6}, "Ga1": {"Vzz_1e21_V_per_m2": 9.84, "asymmetry": 0.0, "Vzz_axis": "along c", "isotope": "69Ga", "quadrupole_coupling_size_MHz": 40.7, "highest_NQR_line_MHz": 20.3}, "Ga2": {"Vzz_1e21_V_per_m2": 3.74, "asymmetry": 0.67, "Vzz_axis": "at right angles to c", "isotope": "69Ga", "quadrupole_coupling_size_MHz": 15.5, "highest_NQR_line_MHz": 8.3}}}, "ground_state": {"method": "r²SCAN", "program": "dft", "energy_above_hull_meV_per_atom": 57, "magnetic_order": "ferromagnetic"}, "notes_on_the_results": {"notes": ["By Löwdin's projections, Ga1's p orbital along the axis of Vzz holds 0.54 electrons, and the two across it 0.73 each on average; Ga2's p orbital along the axis of Vzz holds 0.72 electrons, and the two across it 0.82 each on average. These counts move charge from anions to cations, so they compare only between sites with like neighbours, and to about 0.03 electron. In our tests an imbalance of under 0.2 electron followed the gradient poorly.", "At Nb and Mn, a coarser mesh of k-points may change the gradient by up to a quarter, or by 0.04 × 10²¹ V/m² where it is small."]}, "run_times": {"this_property": ["r²SCAN single point with electric field gradients, 2 runs (8 atoms, spin-polarised): 28 s (1,600 k-points) and 48 s (3,456 k-points) on 16 vCPUs (AMD EPYC).", "r²SCAN single point (8 atoms, 784 k-points, spin-polarised): 36 s on 4 vCPUs (AMD EPYC).", "Together these used 23 vCPU-minutes."]}}